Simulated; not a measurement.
{"title": "On bare MgO(100), SOCl₂ hands one Cl to one Mg atom, while the rest of it bonds to an O atom", "sort": "barrier of a ligand's transfer to an oxide", "process": "A model of a step in thermal atomic layer etching. Materials and reagents are varied systematically, so this pair needn't be a known or workable etch.", "equation": "O* + SOCl₂ → O–SOCl* + Cl*", "notation": "A star marks what is bound to the surface. Each gas is the one written molecule, though some would condense or form dimers, as those of Al and Ga do strongly.", "surface": "bare MgO(100). The reacting atom is one of the top Mg atoms, chosen for its low coordination. It starts with 5 O as neighbours. Only paths that hand the ligand to that atom were searched.", "series": [{"series": "On oxides, SOCl₂ hands one Cl to a metal atom, while the rest of it bonds to an O atom", "what_changes": "the surface", "here": "bare MgO(100)"}, {"series": "On the (100) face of a rock-salt oxide, SOCl₂ hands one Cl to a metal atom, while the rest of it bonds to an O atom", "what_changes": "the compound", "here": "MgO"}, {"series": "On bare MgO(100), a reagent hands one Cl to one Mg atom, while the rest of it bonds to an O atom", "what_changes": "the reagent", "here": "SOCl₂"}], "method": {"slab": "The slab was cut from the bulk crystal, with 3 planes, of which the lowest is held. Its back is bare and relaxed. For this record DFT relaxed all but the 32 held atoms of the slab's 96 (Mg₄₈O₄₈), in a periodic cell of 11.87 by 11.87 Å at 90° (1.41 nm²) that is 20 Å high.", "dft": "Plane-wave PAW DFT, with a cutoff of 540 eV (around which the plane waves fade out), the Γ point alone, Gaussian smearing of 0.02 eV and a dipole correction. Each gas is one molecule in a box, at the same cutoff. Structures were converged on r²SCAN+rVV10's own forces, to 0.03 eV/Å unless a doubt says otherwise, by our optimiser, in which a learned potential only chooses the next point. Each energy is then a single point with a search for lower electronic states, magnetic ones included. The values in HSE06-D3(BJ), rev-vdW-DF2 and RPBE are such single points on r²SCAN+rVV10's structures, and not those methods' own minima or saddles. RPBE has no dispersion term, so can put a state that dispersion binds, as it does a large adsorbed molecule, far too high.", "search": "Paths were searched with the potential PET-MAD (PET-MAD-S 1.6, learned from r²SCAN without spin), with D3(BJ) added. From 16 choices of reacting atoms it relaxed 194 poses with the bonds half made, tried to climb from 32 of them to saddles, and drove the bonds from 20 other starts, and found 45 paths, repeats included. The choices were of these sorts: S goes to a bridging O of the same Mg atom; S goes to a bridging O that isn't bonded to that Mg atom. 4 of the lowest paths were then tried in the DFT run that gave the path that was first chosen. Those counts are of one of this case's two tries. Each saddle has a negative curvature in DFT, and was followed down on both sides. A lower path, or another reaction altogether, may exist. The chosen path began with the reagent's centre already on the anion, so DFT also sought the way there, by drawing that bond apart.", "zero_point_terms": "They are harmonic, from the vibrations of 14 atoms at and around the reacting bonds, with all the others held.", "warnings": "The optimiser's points go through the program's interface for dynamics, which can warn of a trajectory's energy whenever the search jumps to an unrelated structure. A real change of electronic state at a given structure shows against its single point, and is then listed as a doubt."}, "known_errors": ["This sort of step hasn't been checked against measurements on surfaces.", "A search with twice the effort and another seed led DFT to a highest saddle or a product over 0.1 eV lower in 8 of 28 repeated cases (by up to 1.19 eV), and to another sort of outcome in 3. On bare oxides alone, it found a lower one in 4 of 7. A finer k-mesh changed 14 cases' energies by 0.003 eV on average (0.4% of their mean size), and by at most 0.01.", "Molecules and crystals passed our check of the changes between like cases, against measured or tabulated enthalpies, which include the vibrations that these energies lack. r²SCAN+rVV10's mean errors, with their shares of the enthalpies' mean size, were 0.17 eV (5%) for 19 sublimations of halides, 0.10 eV (9%) for 13 gaseous dimers and adducts, 0.31 eV (33%) for 9 gas reactions that each exchange two to four F for Cl (half of it from InF₃ alone) and 0.33 eV (35%) for 4 reactions that form gaseous acetylacetonates. In the first two groups its values mostly lie above the enthalpies. On r²SCAN+rVV10's structures the four shares were 4, 8, 50 and 52% in HSE06-D3(BJ); 11, 10, 39 and 46% in rev-vdW-DF2; 43, 42, 41 and 53% in RPBE; 4, 5, 35 and 24% in ωB97M-V.", "Energies are electronic ones, extrapolated to no smearing, with no zero-point, thermal or entropy terms and no spin–orbit coupling. They hold for this slab and coverage, and the slab's size wasn't varied for this case.", "Products in which the halogen has also taken the site of one of the surface's O weren't sought, so the series leave out the few that turned up. "], "doubts": ["Some of these results are doubtful; see the notes after them."], "reacting_bonds": {"site_and_mechanism": "S goes to a bridging O of the same Mg atom", "bonds_to_form": ["Cl99–Mg74", "S97–O85"], "bonds_to_break": ["S97–Cl99"], "bonds_free_to_break_or_stay": ["O85–Mg74"]}, "outcome": "One saddle was found on the path. ", "values": [{"quantity": "barrier, for a later part of the step", "definition": "The energy of the saddle less that of the path's start.", "eV": {"r²SCAN+rVV10": 0.8, "HSE06-D3(BJ)": 0.81, "rev-vdW-DF2": 0.7, "RPBE": 0.67}, "agreement": "The slab's 3 methods with dispersion span 0.11 eV, or 14% of r²SCAN+rVV10's value.", "zero_point_term_to_add_eV": {"r²SCAN+rVV10": -0.02}}, {"quantity": "saddle's energy from the gas, for a later part of the step", "definition": "The energy of the saddle less that of the reactants apart. It's negative where the saddle lies below the gas's level.", "eV": {"r²SCAN+rVV10": -1.08, "HSE06-D3(BJ)": -1.29, "rev-vdW-DF2": -0.85, "RPBE": -0.04}, "agreement": "The slab's 3 methods with dispersion agree on the sign, and span 0.44 eV, or 41% of r²SCAN+rVV10's value. RPBE, without dispersion, has the same sign as r²SCAN+rVV10.", "zero_point_term_to_add_eV": {"r²SCAN+rVV10": 0.01}}, {"quantity": "reverse barrier, for a part of the step", "definition": "The energy of the saddle less that of the path's end.", "eV": {"r²SCAN+rVV10": 0.41, "HSE06-D3(BJ)": 0.47, "rev-vdW-DF2": 0.3, "RPBE": 0.32}, "agreement": "The slab's 3 methods with dispersion span 0.17 eV, or 41% of r²SCAN+rVV10's value.", "zero_point_term_to_add_eV": {"r²SCAN+rVV10": -0.02}}, {"quantity": "adsorption energy", "definition": "The energy of the path's start less that of the reactants apart. It's negative where the gas binds. That state is a chemically bound adduct, with S97–O85 formed. Only places near the reacting sites were searched.", "eV": {"r²SCAN+rVV10": -1.88, "HSE06-D3(BJ)": -2.11, "rev-vdW-DF2": -1.55, "RPBE": -0.71}, "agreement": "The slab's 3 methods with dispersion agree on the sign, and span 0.56 eV, or 30% of r²SCAN+rVV10's value. RPBE, without dispersion, has the same sign as r²SCAN+rVV10.", "zero_point_term_to_add_eV": {"r²SCAN+rVV10": 0.03}}, {"quantity": "reaction energy", "definition": "The energy of the path's end less that of the reactants apart. It's negative where the step releases energy. The product is the minimum in which this path ends, and may not be the lowest.", "eV": {"r²SCAN+rVV10": -1.49, "HSE06-D3(BJ)": -1.76, "rev-vdW-DF2": -1.15, "RPBE": -0.36}, "agreement": "The slab's 3 methods with dispersion agree on the sign, and span 0.61 eV, or 41% of r²SCAN+rVV10's value. RPBE, without dispersion, has the same sign as r²SCAN+rVV10.", "zero_point_term_to_add_eV": {"r²SCAN+rVV10": 0.04}}], "rate_constants": {"about": "log₁₀ of rates in s⁻¹ over one saddle at one site, by harmonic transition-state theory. Each takes its method's energies, and r²SCAN+rVV10's quantum vibrations of the atoms that the zero-point terms cover, with those under 50 cm⁻¹ raised to that. The spread is that of the methods with dispersion. It isn't the whole error, since tunnelling, other paths, anharmonic motion and the other atoms' entropy are left out. None is given where a barrier is too low for the theory, or from a molecule that the method binds by under 3kT. They haven't been checked against measurements, and aren't rates of growth or etching.", "tables": [{"of": "From the path's start over the saddle. The molecule can desorb instead, so this doesn't rank gases by how readily they react. That saddle is only a later part's, and an earlier one lies higher.", "rates": [{"celsius": 150, "log10_per_second": {"r²SCAN+rVV10": 3.5, "HSE06-D3(BJ)": 3.3, "rev-vdW-DF2": 4.6, "RPBE": 5.0}, "spread_in_decades": 1.3}, {"celsius": 250, "log10_per_second": {"r²SCAN+rVV10": 5.3, "HSE06-D3(BJ)": 5.2, "rev-vdW-DF2": 6.2, "RPBE": 6.5}, "spread_in_decades": 1.0}, {"celsius": 350, "log10_per_second": {"r²SCAN+rVV10": 6.5, "HSE06-D3(BJ)": 6.4, "rev-vdW-DF2": 7.3, "RPBE": 7.5}, "spread_in_decades": 0.9}]}, {"of": "Backwards from the path's end over the saddle. That saddle is only a later part's, and an earlier one lies higher.", "rates": [{"celsius": 150, "log10_per_second": {"r²SCAN+rVV10": 8.0, "HSE06-D3(BJ)": 7.3, "rev-vdW-DF2": 9.2, "RPBE": 9.0}, "spread_in_decades": 1.9}, {"celsius": 250, "log10_per_second": {"r²SCAN+rVV10": 8.9, "HSE06-D3(BJ)": 8.3, "rev-vdW-DF2": 9.9, "RPBE": 9.7}, "spread_in_decades": 1.6}, {"celsius": 350, "log10_per_second": {"r²SCAN+rVV10": 9.5, "HSE06-D3(BJ)": 9.0, "rev-vdW-DF2": 10.3, "RPBE": 10.2}, "spread_in_decades": 1.3}]}]}, "notes": ["A separate search over sites and conformers found no product of this equation alone that lies more than 0.05 eV below this path's."], "states": {"about": "All of these are r²SCAN+rVV10's, unless a key names another method. An atom's number is its place in the cell, and a bonded neighbour is any atom within about 1.3 times the sum of the covalent radii, which at a saddle can be a mere contact. Energies count from the surface before the step, with any arriving gas far away. An imaginary wavenumber is from DFT's curvature along a direction that the optimiser's model gave, so its size is a lower limit. A slab's gap and edges are those of the whole thin slab at its k-points, surface states and underside included, so they aren't the material's own. Where a molecule has no bound empty level, its LUMO is a state of its box. The dipole is the whole cell's, and is positive where its positive end is on top. A bond is called parted once it's over a fifth longer than at first, so its atoms can still be bonded neighbours.", "in_order": [{"state": "the surface before the step", "is": "a minimum", "lengths_Å": {"O85–Mg74": 2.1}, "bonded_neighbours_Å": {"Mg74": "O58 2.08, O90 2.10, O89 2.10, O85 2.10, O86 2.10", "O85": "Mg73 2.10, Mg70 2.10, Mg69 2.10, Mg74 2.10, Mg37 2.12"}, "bader_charges_e": {"Mg74": 1.74, "O85": -1.74}, "gap_eV": {"r²SCAN+rVV10": 4.09, "HSE06-D3(BJ)": 4.89}, "band_edges_from_the_vacuum_eV": {"r²SCAN+rVV10": {"highest_filled": -5.45, "lowest_empty": -1.36}, "HSE06-D3(BJ)": {"highest_filled": -6.1, "lowest_empty": -1.22}}, "dipole_e_Å": 0.0}, {"state": "the arriving gas", "is": "a molecule of SOCl₂", "lengths_Å": {"S97–Cl99": 2.09}, "bonded_neighbours_Å": {"S97": "O98 1.44, Cl99 2.09, Cl100 2.09", "Cl99": "S97 2.09"}, "bader_charges_e": {"S97": 1.76, "Cl99": -0.27}, "homo_lumo_gap_eV": {"r²SCAN+rVV10": 4.44, "HSE06-D3(BJ)": 5.38}}, {"state": "the path's start", "is": "a minimum", "energy_eV": -1.88, "lengths_Å": {"Cl99–Mg74": 4.19, "S97–O85": 1.59, "S97–Cl99": 2.48, "O85–Mg74": 2.22}, "bonded_neighbours_Å": {"Mg74": "O90 1.99, O89 2.09, O86 2.09, O58 2.09, O85 2.22", "O85": "S97 1.59, Mg74 2.22, Mg73 2.37, Mg70 2.38, Mg69 2.52", "S97": "O98 1.46, O85 1.59, Cl100 2.47, Cl99 2.48, Mg69 2.92", "Cl99": "Mg70 2.47, S97 2.48"}, "bader_charges_e": {"Mg74": 1.75, "O85": -1.49, "S97": 2.2, "Cl99": -0.62, "sum over the atoms from the gas": -0.38}, "gap_eV": {"r²SCAN+rVV10": 3.31, "HSE06-D3(BJ)": 4.28}, "dipole_e_Å": -0.92, "other_bonds_since_the_reactants": "Mg69–S97, Mg69–O98, Mg70–Cl99 and Mg73–Cl100 formed, and Mg37–O85 parted"}, {"state": "the saddle", "is": "a saddle", "energy_eV": -1.08, "lengths_Å": {"Cl99–Mg74": 2.86, "S97–O85": 1.59, "S97–Cl99": 2.68, "O85–Mg74": 2.27}, "angles_deg": {"S97–Cl99–Mg74": 74, "O85–Mg74–Cl99": 71, "Cl99–S97–O85": 86, "Mg74–O85–S97": 119}, "imaginary_wavenumber_per_cm": 98, "bonded_neighbours_Å": {"Mg74": "O90 2.00, O86 2.10, O89 2.14, O85 2.27, O58 2.27, Cl99 2.86", "O85": "S97 1.59, Mg73 2.24, Mg74 2.27, Mg69 2.41, Mg70 2.52", "S97": "O98 1.47, O85 1.59, Cl100 2.39, Mg69 2.90", "Cl99": "Mg74 2.86"}, "bader_charges_e": {"Mg74": 1.75, "O85": -1.48, "S97": 2.18, "Cl99": -0.72, "sum over the atoms from the gas": -0.4}, "gap_eV": {"r²SCAN+rVV10": 2.37, "HSE06-D3(BJ)": 3.28}, "dipole_e_Å": -1.0, "other_bonds_since_the_reactants": "Mg69–S97, Mg69–O98 and Mg73–Cl100 formed, and Mg37–O85 and Mg70–O85 parted"}, {"state": "the path's end", "is": "a minimum", "energy_eV": -1.49, "lengths_Å": {"Cl99–Mg74": 2.37, "S97–O85": 1.58, "S97–Cl99": 3.07, "O85–Mg74": 2.33}, "bonded_neighbours_Å": {"Mg74": "O90 2.00, O89 2.14, O86 2.14, O85 2.33, O58 2.43, Cl99 2.37", "O85": "S97 1.58, Mg74 2.33, Mg70 2.35, Mg69 2.39, Mg73 2.40", "S97": "O98 1.47, O85 1.58, Cl100 2.20, Mg69 2.86", "Cl99": "Mg74 2.37"}, "bader_charges_e": {"Mg74": 1.75, "O85": -1.48, "S97": 2.2, "Cl99": -0.85, "sum over the atoms from the gas": -0.39}, "gap_eV": {"r²SCAN+rVV10": 2.43, "HSE06-D3(BJ)": 3.45}, "dipole_e_Å": -0.94, "other_bonds_since_the_reactants": "Mg69–S97, Mg69–O98 and Mg73–Cl100 formed, and Mg37–O85 parted"}]}, "structures": {"about": "Positions in Å of the reacting groups and the atoms that hold them, with the vacuum along +z. The minima and saddles are r²SCAN+rVV10's. The slab is periodic in its plane, so two bonded atoms may be printed a cell apart.", "the path's start": "O58 5.88 2.93 8.17; Mg69 2.81 -0.14 10.34; Mg70 2.82 3.10 10.37; Mg73 6.06 -0.14 10.37; Mg74 6.01 3.06 10.25; O85 4.53 1.58 10.99; O86 4.45 4.44 10.22; O89 7.39 1.49 10.22; O90 7.42 4.47 10.24; S97 4.20 1.24 12.50; O98 3.17 0.21 12.42; Cl99 2.72 3.20 12.83; Cl100 6.16 -0.22 12.84", "the saddle": "O58 5.89 2.92 8.17; Mg69 2.83 -0.14 10.33; Mg70 2.86 3.11 10.27; Mg73 6.06 -0.14 10.32; Mg74 5.99 3.09 10.43; O85 4.57 1.40 10.97; O86 4.41 4.44 10.11; O89 7.40 1.49 10.25; O90 7.42 4.47 10.24; S97 4.31 1.08 12.50; O98 3.07 0.29 12.45; Cl99 4.68 3.71 12.90; Cl100 6.08 -0.49 12.81", "the path's end": "O58 5.88 2.93 8.15; Mg69 2.82 -0.14 10.32; Mg70 2.85 3.08 10.21; Mg73 6.05 -0.12 10.29; Mg74 6.06 3.11 10.57; O85 4.42 1.50 10.96; O86 4.40 4.43 10.21; O89 7.39 1.47 10.23; O90 7.45 4.49 10.16; S97 4.14 1.17 12.48; O98 3.06 0.19 12.42; Cl99 6.10 3.50 12.91; Cl100 5.92 -0.05 12.90"}, "notes_on_the_results": {"doubts": ["The bond S97–O85 is already made at the path's start, so the reagent is chemically bound there. "]}, "run_times": ["search for a molecule's low forms with the learned potential OrbMol-v2 (4 atoms): 10 s on 8 vCPUs (AMD EPYC).", "search for the step's paths with the learned potential PET-MAD and D3(BJ), 2 runs (100 atoms): 2,816 to 4,532 s each on 16 vCPUs (AMD EPYC).", "r²SCAN+rVV10 relaxation, with the learned potential PET-MAD choosing the steps, 16 runs (96 to 100 atoms): 32 to 251 s each on 16 vCPUs (AMD EPYC, AMD EPYC 9755, Intel Xeon).", "r²SCAN+rVV10 single point, with a search for lower electronic states, 26 runs (96 to 100 atoms): 34 to 251 s each on 16 vCPUs (AMD EPYC, AMD EPYC 9755, AMD EPYC 9R45, Intel Xeon, Intel Xeon 6975P-C, Intel Xeon Platinum 8375C, Intel Xeon Platinum 8488C).", "r²SCAN+rVV10 relaxation of a molecule in the DFT code, with the learned potential PET-MAD choosing the steps (4 atoms): 15 s on 8 vCPUs (AMD EPYC).", "r²SCAN+rVV10 single point of a molecule in the DFT code, with a search for lower electronic states (4 atoms): 20 s on 8 vCPUs (AMD EPYC).", "r²SCAN+rVV10 search for saddles and their ends in the DFT code, with the learned potential PET-MAD choosing the steps, 4 runs (100 atoms): 1,517 to 3,030 s each on 16 vCPUs (AMD EPYC, Intel Xeon, Intel Xeon 6975P-C).", "search for the lowest product with the learned potential PET-MAD and D3(BJ) (100 atoms): 357 s on 16 vCPUs (AMD EPYC).", "rev-vdW-DF2 single point, with a search for lower electronic states, 3 runs (96 to 100 atoms): 28 to 50 s each on 16 vCPUs (AMD EPYC, Intel Xeon).", "RPBE single point, with a search for lower electronic states, 3 runs (96 to 100 atoms): 17 to 37 s each on 16 vCPUs (AMD EPYC, Intel Xeon).", "HSE06-D3(BJ) single point, with a search for lower electronic states, 3 runs (96 to 100 atoms): 150 to 325 s each on 16 vCPUs (AMD EPYC, Intel Xeon).", "ωB97M-V single point, with a search for lower electronic states, 3 runs (96 to 100 atoms): 963 to 1,017 s each on 16 vCPUs (Intel Xeon).", "rev-vdW-DF2 single point of a molecule in the DFT code, with a search for lower electronic states (4 atoms): 13 s on 8 vCPUs (AMD EPYC).", "RPBE single point of a molecule in the DFT code, with a search for lower electronic states (4 atoms): 8 s on 8 vCPUs (AMD EPYC).", "HSE06-D3(BJ) single point of a molecule in the DFT code, with a search for lower electronic states (4 atoms): 15 s on 8 vCPUs (AMD EPYC).", "rev-vdW-DF2 single points on 4 structures in the DFT code, with a search for lower electronic states (100 atoms): 215 s on 16 vCPUs (Intel Xeon).", "RPBE single points on 4 structures in the DFT code, with a search for lower electronic states (100 atoms): 171 s on 16 vCPUs (Intel Xeon).", "HSE06-D3(BJ) single points on 4 structures in the DFT code, with a search for lower electronic states (100 atoms): 769 s on 16 vCPUs (AMD EPYC).", "r²SCAN+rVV10 force constants by finite differences in the DFT code, 12 runs (96 to 100 atoms): 495 to 2,193 s each on 16 vCPUs (AMD EPYC, AMD EPYC 9755, Intel Xeon).", "r²SCAN+rVV10 force constants by finite differences in the DFT code (4 atoms): 59 s on 8 vCPUs (AMD EPYC).", "ωB97M-V single point of a molecule in the DFT code, with a search for lower electronic states (4 atoms): 36 s on 8 vCPUs (AMD EPYC).", "rev-vdW-DF2 single points on 3 structures in the DFT code, with a search for lower electronic states, 2 runs (100 atoms): 191 to 198 s each on 16 vCPUs (AMD EPYC 9755, Intel Xeon).", "RPBE single points on 3 structures in the DFT code, with a search for lower electronic states, 2 runs (100 atoms): 72 to 116 s each on 16 vCPUs (AMD EPYC 9755, AMD EPYC 9R45).", "HSE06-D3(BJ) single points on 3 structures in the DFT code, with a search for lower electronic states (100 atoms): 1,005 s on 16 vCPUs (Intel Xeon).", "ωB97M-V single points on 3 structures in the DFT code, with a search for lower electronic states (100 atoms): 2,236 s on 16 vCPUs (Intel Xeon).", "r²SCAN+rVV10 search for a saddle and its ends in the DFT code, with the learned potential PET-MAD choosing the steps (100 atoms): 339 s on 16 vCPUs (Intel Xeon).", "HSE06-D3(BJ) single points on 3 structures in the DFT code, with a search for lower electronic states (100 atoms): 49 s on one H100."]}